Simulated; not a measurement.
{"formula": "ZnGaAsS", "space_group": "R3m", "property": "lattice thermal conductivity", "of": {"temperature_K": 600}, "method": {"name": "the phonons' Boltzmann equation with three-phonon, four-phonon and isotope scattering, and wave-like tunnelling between branches, on forces from r²SCAN", "program": "The DFT code, phono3py 4.13 and FourPhonon 1.3, with our own scripts for the force constants", "known_error": "In our test of r²SCAN near 300 K on 44 crystals that are bonded in three dimensions, it lay typically 13% above single crystals' measured values and 50% above polycrystals', and one in ten was off by a factor of 2."}, "notes": ["The crystal is taken as perfectly ordered, and any mixing of its elements on one kind of site, as in a solid solution, would usually lower the conductivity, and greatly if their masses differ widely.", "The conductivity is a mean over directions, for the perfect lattice as it is at 0 K, whether or not that survives to this temperature.", "The force constants were fitted to the forces in 150 randomly displaced supercells, with Born charges found by perturbation theory with r²SCAN.", "The strongest bonds set the cubic forces' share, which says little of a loosely held atom.", "The carriers' medians are weighted by the heat that each mode carries, and that of the free path needn't be the product of the other two. These medians follow whichever modes still carry the heat, so more scattering can raise them.", "Branches are counted from the lowest at each wavevector.", "The phonons' mesh has 3,249 wavevectors, and a listed mode's share of the heat is that of all its equivalent wavevectors together. The modes nearest Γ also stand for the longer waves that the mesh misses, so their shares, and those of the lowest frequencies, depend on the mesh. The four-phonon rates are sampled at random, so the lifetime and share of a mode that is scattered mostly that way can be far off.", "Tunnelling between branches is in the conductivity, and is left out of the shares of the heat and of the medians.", "The grains' walls are taken to scatter every phonon. The values by axis within one grain have the bulk crystal's tunnelling.", "Wavevectors q are in the reciprocal axes of the conventional cell.", "The remaining notes are on the crystal's structure and ground state.", "The gap in r²SCAN is typically 20 to 30% too narrow, by our tests."], "structure": {"cell": {"a": 3.922, "c": 19.163}, "sites": [["Zn", "3a", 0, 0, 0], ["Ga", "3a", 0, 0, 0.4974], ["As", "3a", 0, 0, 0.8732], ["S", "3a", 0, 0, 0.3748]], "relaxed_in": "r²SCAN", "starting_structure": "a calculated one, made by putting other elements into a structure from the Materials Project or the Crystallography Open Database and relaxing it with the learned potential PET-OMat"}, "values": {"conductivity_W_per_m_K": 8.9, "conductivity_by_axis_W_per_m_K": {"a": 9.0, "b": 9.0, "c": 8.8}, "isotopically_pure_conductivity_W_per_m_K": 9.0, "conductivity_in_100_nm_grains_W_per_m_K": 4.8, "conductivity_by_axis_within_one_100_nm_grain_W_per_m_K": {"a": 4.9, "b": 4.9, "c": 4.6}, "frequency_below_which_heat_is_carried_in_100_nm_grains_cm-1": {"50%": 68, "90%": 121}, "percent_of_heat_by_the_lowest_three_branches_in_100_nm_grains": 70, "lattice_thermal_diffusivity_mm2_per_s": 4.7, "isochoric_heat_capacity_MJ_per_m3_K": 1.91, "heat_carriers": {"median_free_path_nm": 83, "median_speed_km_per_s": 2.8, "median_lifetime_ps": 29, "percent_of_heat_capacity_that_carries_half_the_heat": 0.93}, "frequency_below_which_heat_is_carried_cm-1": {"50%": 51, "90%": 105}, "percent_of_heat_by_frequency_cm-1": {"0 to 20": 13, "20 to 40": 24, "40 to 60": 25, "60 to 80": 17, "80 to 100": 8, "100 to 120": 6, "120 to 140": 3, "over 140": 3}, "percent_of_heat_by_branch": {"1": 36, "2": 26, "3": 20, "4": 6, "5": 10, "6": 1, "7 to 12": 1}, "modes_that_carry_the_most_heat": [{"branch": 1, "at": "q = (1/19, 0, 0)", "equivalent_wavevectors": 6, "frequency_cm-1": 14, "speed_km_per_s": 2.8, "lifetime_ps": 320, "percent_of_heat": 4.4}, {"branch": 2, "at": "q = (1/19, 0, 0)", "equivalent_wavevectors": 6, "frequency_cm-1": 16, "speed_km_per_s": 3.1, "lifetime_ps": 230, "percent_of_heat": 3.7}, {"branch": 3, "at": "q = (1/19, 0, 0)", "equivalent_wavevectors": 6, "frequency_cm-1": 28, "speed_km_per_s": 5.5, "lifetime_ps": 65, "percent_of_heat": 3.4}, {"branch": 3, "at": "q = (1/19, 0, 1/3)", "equivalent_wavevectors": 6, "frequency_cm-1": 38, "speed_km_per_s": 4.9, "lifetime_ps": 66, "percent_of_heat": 2.7}, {"branch": 1, "at": "q = (0, 1/19, 1/3)", "equivalent_wavevectors": 6, "frequency_cm-1": 19, "speed_km_per_s": 2.3, "lifetime_ps": 260, "percent_of_heat": 2.4}, {"branch": 3, "at": "q = (0, 1/19, 1/3)", "equivalent_wavevectors": 6, "frequency_cm-1": 41, "speed_km_per_s": 5.1, "lifetime_ps": 48, "percent_of_heat": 2.1}, {"branch": 1, "at": "q = (1/19, 0, 1/3)", "equivalent_wavevectors": 6, "frequency_cm-1": 24, "speed_km_per_s": 3.1, "lifetime_ps": 130, "percent_of_heat": 2.1}, {"branch": 3, "at": "q = (1/19, 1/19, 1/3)", "equivalent_wavevectors": 12, "frequency_cm-1": 55, "speed_km_per_s": 5.0, "lifetime_ps": 29, "percent_of_heat": 2.0}], "heat_capacity_weighted_anharmonic_linewidth_percent_of_frequency": 3.2, "cubic_forces_at_classical_thermal_displacements_percent_of_harmonic": 24, "four_phonon_percent_of_heat_carrying_phonons_scattering": 18, "tunnelling_percent_of_conductivity": 2}, "ground_state": {"method": "r²SCAN", "program": "dft", "energy_above_hull_meV_per_atom": 40, "magnetic_order": "none"}, "notes_on_the_results": {"notes": ["The conductivity would be 23% higher without four-phonon scattering, and 2% lower in the relaxation-time approximation.", "Our own correction for the longest sound waves, which phono3py's mesh samples poorly, gives 11% of the conductivity.", "By the fitted force constants, the lowest optical mode at Γ is 68 cm⁻¹, moving the atoms mostly perpendicular to c, with 47% of its kinetic energy on Zn, 20% on Ga, 20% on As and 13% on S; and the lowest mode of the waves that double the cell, at q = (0, 0, 3/2), is 50 cm⁻¹, moving the atoms mostly perpendicular to c, with 49% of its kinetic energy on Ga and 48% on As.", "A separate calculation of its harmonic spectrum, by frozen waves, found no imaginary mode at its own wavevectors."]}, "run_times": {"this_property": ["Drawing of randomly displaced supercells: 1 s on 4 vCPUs (AMD EPYC).", "r²SCAN single point, 18 runs: from 11 s (32 atoms, 18 k-points) to 18 s (32 atoms, 24 k-points) on 16 vCPUs (AMD EPYC), summing to 4.4 min.", "r²SCAN single point, 136 runs: from 10 s (16 atoms, 20 k-points) to 38 s (28 atoms, 15 k-points) on 4 vCPUs (AMD EPYC), summing to 50 min.", "r²SCAN DFPT permittivity and Born charges with their ground state (4 atoms, 256 k-points, 864-point k-mesh for the density and further k-points of its own for the field's response): 74 s on 4 vCPUs (Intel Xeon 6975P-C).", "phono3py and FourPhonon, phonon Boltzmann transport with three-phonon scattering and randomly sampled four-phonon processes, after a fit of force constants to given forces (4 atoms, 3,249 three-phonon q-points): 2.9 min on 16 vCPUs (Intel Xeon).", "Together these used 5.4 vCPU-hours."]}}